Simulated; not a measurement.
{"formula": "Ag3Sc2GeSe6", "space_group": "C2/m", "property": "electric field gradients and quadrupole couplings", "method": {"name": "r²SCAN", "program": "dft", "known_error": "In our tests on 74 crystals, 83 quadrupole couplings of various elements lay typically 10% from the measured ones, and within 25% four times in five, though small ones can be far off."}, "notes": ["The gradients are for atoms at rest. Vzz is the tensor's principal value of largest size. A coupling is the size of eQVzz/h, for the isotope's tabulated quadrupole moment Q (Stone, IAEA, INDC(NDS)-0833, 2021). A site's number counts its element's sites in the structure's order."], "values": {"sites": {"Ag1": {"Vzz_1e21_V_per_m2": -0.74, "asymmetry": 0.5}, "Ag2": {"Vzz_1e21_V_per_m2": 3.1, "asymmetry": 0.32}, "Sc": {"Vzz_1e21_V_per_m2": 0.43, "asymmetry": 0.23, "Vzz_axis": "at 62° to its shortest bond (to Se)", "isotope": "45Sc", "quadrupole_coupling_size_MHz": 2.3, "highest_NQR_line_MHz": 0.49}, "Ge": {"Vzz_1e21_V_per_m2": -1.03, "asymmetry": 0.72, "isotope": "73Ge", "quadrupole_coupling_size_MHz": 4.9, "highest_NQR_line_MHz": 0.782}, "Se1": {"Vzz_1e21_V_per_m2": 12.6, "asymmetry": 0.07}, "Se2": {"Vzz_1e21_V_per_m2": 1.17, "asymmetry": 0.76}, "Se3": {"Vzz_1e21_V_per_m2": -17.6, "asymmetry": 0.03}}}, "structure": {"cell": {"a": 17.516, "b": 3.895, "c": 7.871, "beta": 104.09}, "sites": [["Ag", "2a", 0, 0, 0], ["Ag", "4i", 0.3283, 0, 0.6529], ["Sc", "4i", 0.3344, 0, 0.1599], ["Ge", "2c", 0, 0, 0.5], ["Se", "4i", 0.1591, 0, 0.5961], ["Se", "4i", 0.174, 0, 0.0843], ["Se", "4i", 0.4966, 0, 0.2543]], "relaxed_in": "r²SCAN", "starting_structure": "a calculated one from the Alexandria database"}, "ground_state": {"method": "r²SCAN", "program": "dft", "energy_above_hull_meV_per_atom": 79, "magnetic_order": "none"}, "notes_on_the_results": {"notes": ["At Ag1, Ag2, Ge, Se1, Se2 and Se3, a coarser mesh of k-points may change the gradient by up to a quarter, or by 0.04 × 10²¹ V/m² where it is small.", "The remaining notes are on the crystal's structure and ground state.", "The ground state's Fermi level lies about 0.7 eV below a gap of about 0.6 eV, with 1 hole between them for every 12 atoms."]}, "run_times": {"this_property": ["r²SCAN single point with electric field gradients, 2 runs (12 atoms): 24 s (405 k-points) and 38 s (756 k-points) on 16 vCPUs (Intel Xeon)."]}}